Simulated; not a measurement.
{"formula": "Pt9AgZn2", "space_group": "P4/mmm", "property": "relaxed structure and formation energy", "method": {"name": "r²SCAN", "program": "our DFT code", "known_error": "On alloys and other crystals with few anions or none in our tests, it missed measured formation enthalpies by 0.05 eV per atom and volumes by 1.5% on average. Its competing phases and elements may have used any of our builds. Put on one zero, their energies agreed within 0.13 meV per atom in nine of ten, but about one magnetic run in fifty ended in another state."}, "notes": ["A learned potential took the relaxation's first steps, and DFT finished it. No distortion of lower symmetry was looked for, except any that an order of spins or orbitals brings, so the crystal may be unstable against one.", "The values with spin–orbit coupling rest on a further run, with no atom moved. All the others leave it out. In our tests on six compounds, our DFT code and VASP differed by 0.01 eV per atom on average in the coupling's effect on the formation energy.", "The hull is built from a list of measured and predicted phases of these elements, in the same method. Most of those were relaxed by a learned potential and then loosely by DFT, which in a few left the potential's cell as it was.", "In our tests the cohesive energies of 22 transition metals missed by 0.4 eV per atom on average, and a compound carries its elements' errors in proportion.", "The states at the Fermi level are averaged over about 0.1 eV.", "A label such as Pt1 counts that element's sites, in the structure's order.", "The formation energy is relative to fcc Pt, fcc Ag and hcp Zn.", "Our list of phases has no other structure of this formula, so none was compared."], "values": {"formation_energy_eV_per_atom": -0.246, "energy_above_hull_meV_per_atom": 23, "cohesive_energy_eV_per_atom": 4.99, "band_gap_eV": 0.0, "states_at_fermi_level_per_eV_per_atom": 0.8, "unenhanced_sommerfeld_coefficient_mJ_per_K2_per_mol_of_atoms": 1.88, "density_g_per_cm3": 18.32, "volume_Å3_per_atom": 15.06, "magnetic_order": "none", "formation_energy_with_spin_orbit_eV_per_atom": -0.222, "band_gap_with_spin_orbit_eV": 0.0, "states_at_fermi_level_with_spin_orbit_per_eV_per_atom": 0.79, "dimensions_of_bonding": 3, "is_polar": false, "nearest_neighbours_Å": {"Pt–Zn": 2.73, "Pt–Pt": 2.74, "Pt–Ag": 2.78}, "neighbours": {"Pt1": "4 Ag at 2.78 Å and 8 Pt at 2.82 Å [cuboctahedron]", "Pt2": "8 Pt (4 at 2.74 and 4 at 2.78 Å) and 4 Zn at 2.75 Å [cuboctahedron]", "Pt3": "8 Pt at 2.74 Å and 4 Zn at 2.78 Å [cuboctahedron]", "Pt4": "2 Zn at 2.73 Å, 8 Pt (2 at 2.74, 4 at 2.78 and 2 at 2.82 Å) and 2 Ag at 2.82 Å [cuboctahedron]", "Ag": "12 Pt (4 at 2.78 and 8 at 2.82 Å) [cuboctahedron]", "Zn": "12 Pt (4 at 2.73, 4 at 2.75 and 4 at 2.78 Å) [cuboctahedron]"}, "shortest_distances_of_other_pairs_Å": {"Zn–Zn": 3.85, "Ag–Zn": 3.93, "Ag–Ag": 3.93}, "lowest_mixture_of_other_formulas": [{"formula": "Pt5Zn", "space_group": "Cmmm", "share_of_atoms": 0.5, "formation_energy_eV_per_atom": -0.267, "structure_is_from": "Alexandria"}, {"formula": "Pt3Zn", "space_group": "Pm-3m", "share_of_atoms": 0.333, "formation_energy_eV_per_atom": -0.364, "structure_is_from": "the Materials Project"}, {"formula": "PtAg", "space_group": "R-3m", "share_of_atoms": 0.167, "formation_energy_eV_per_atom": -0.082, "structure_is_from": "the Materials Project"}], "energy_above_that_mixture_meV_per_atom": 23}, "structure": {"cell": {"a": 3.93, "c": 11.705}, "sites": [["Pt", "1a", 0, 0, 0], ["Pt", "2e", 0, 0.5, 0.5], ["Pt", "2g", 0, 0, 0.3365], ["Pt", "4i", 0, 0.5, 0.1732], ["Ag", "1c", 0.5, 0.5, 0], ["Zn", "2h", 0.5, 0.5, 0.3355]], "relaxed_in": "r²SCAN", "before_relaxation": {"source": "a calculated one from the Alexandria database", "space_group": "P4/mmm", "cell": {"a": 3.962, "c": 11.827}, "sites": [["Pt", "1a", 0, 0, 0], ["Pt", "2e", 0, 0.5, 0.5], ["Pt", "2g", 0, 0, 0.3364], ["Pt", "4i", 0, 0.5, 0.1733], ["Ag", "1c", 0.5, 0.5, 0], ["Zn", "2h", 0.5, 0.5, 0.3355]]}}, "notes_on_the_results": {"notes": ["No lower state came from starting with parallel or opposed spins."]}, "run_times": {"relaxation_and_ground_state": ["The learned potential PET-MAD, first guess at the structure, which DFT may not use (12 atoms): 15 s on 4 vCPUs (AMD EPYC).", "Our DFT code, r²SCAN single point, 11 runs (12 atoms): from 15 s (243 k-points, light settings) to 36 s (243 k-points, spin-polarised, light settings) on 4 vCPUs (Intel Xeon), summing to 5.2 min.", "Our DFT code, r²SCAN single point, 2 runs (12 atoms, 243 k-points, spin-polarised, light settings): 7 to 12 s each on 16 vCPUs (AMD EPYC).", "Our DFT code, r²SCAN relaxation (12 atoms, 196 k-points, 4 steps): 15 s on 16 vCPUs (AMD EPYC).", "Our DFT code, r²SCAN single point with band energies (12 atoms, 256 k-points, bands at 126 k-points): 8 s on 16 vCPUs (AMD EPYC).", "Our DFT code, r²SCAN single point with density of states (12 atoms, 128 k-points, 1,024-point k-mesh for the density of states): 7 s on 16 vCPUs (AMD EPYC).", "Our DFT code, r²SCAN+SOC single point with density of states (12 atoms, 128 k-points, 1,024-point k-mesh for the density of states): 33 s on 16 vCPUs (Intel Xeon).", "Together these used 44 vCPU-minutes."]}}